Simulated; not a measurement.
{"formula": "RbLiSeCl6", "space_group": "P312", "property": "relaxed structure and formation energy", "method": {"name": "r²SCAN+rVV10", "program": "dft"}, "notes": ["A learned potential took the relaxation's first steps, and DFT finished it. No distortion of lower symmetry was looked for, except any that an order of spins or orbitals brings, so the crystal may be unstable against one.", "The hull is built from a list of measured and predicted phases of these elements, in the same method. Most of those were relaxed by a learned potential and then loosely by DFT, which in a few left the potential's cell as it was.", "The formation energy is relative to bcc Rb, bcc Li, trigonal Se and Cl₂ molecules.", "Our list of phases has no other structure of this formula, so none was compared.", "The gap of a halide in r²SCAN+rVV10 is typically 25 to 35% too narrow, by our tests."], "values": {"formation_energy_eV_per_atom": -1.253, "energy_above_hull_meV_per_atom": 68, "cohesive_energy_eV_per_atom": 2.7, "band_gap_eV": 3.27, "gap_is_direct": false, "least_direct_gap_eV": 3.31, "density_g_per_cm3": 2.48, "volume_Å3_per_atom": 28.55, "magnetic_order": "none", "dimensions_of_bonding": 3, "is_polar": false, "nearest_neighbours_Å": {"Se–Cl": 2.42, "Li–Cl": 2.52, "Rb–Cl": 3.23}, "neighbours": {"Rb": "6 Cl at 3.23 Å [RbCl₆ octahedron, angles 78 to 104°]", "Li": "6 Cl at 2.52 Å [LiCl₆ octahedron, angles 81 to 95°]", "Se": "6 Cl at 2.42 Å [SeCl₆ octahedron, angles 85 to 95°]", "Cl": "1 Se at 2.42 Å, 1 Li at 2.52 Å and 1 Rb at 3.23 Å"}, "lowest_mixture_of_other_formulas": [{"formula": "Rb2SeCl6", "space_group": "Fm-3m", "share_of_atoms": 0.5, "formation_energy_eV_per_atom": -1.407, "structure_is_from": "the Materials Project"}, {"formula": "SeCl4", "space_group": "C2/c", "share_of_atoms": 0.278, "formation_energy_eV_per_atom": -0.523, "structure_is_from": "the Materials Project"}, {"formula": "LiCl", "space_group": "Fm-3m", "share_of_atoms": 0.222, "formation_energy_eV_per_atom": -2.126, "structure_is_from": "the Materials Project"}], "energy_above_that_mixture_meV_per_atom": 68}, "structure": {"cell": {"a": 6.397, "c": 7.25}, "sites": [["Rb", "1a", 0, 0, 0], ["Li", "1d", "1/3", "2/3", 0.5], ["Se", "1f", "2/3", "1/3", 0.5], ["Cl", "6l", 0.3725, 0.0129, 0.6929]], "relaxed_in": "r²SCAN+rVV10", "before_relaxation": {"source": "a calculated one from the Alexandria database", "space_group": "P312", "cell": {"a": 6.574, "c": 7.359}, "sites": [["Rb", "1a", 0, 0, 0], ["Li", "1d", "1/3", "2/3", 0.5], ["Se", "1f", "2/3", "1/3", 0.5], ["Cl", "6l", 0.3807, 0.0172, 0.6913]]}}, "notes_on_the_results": {"notes": ["Through its 6 Cl, Li shares edges with 3 Se. Through its 6 Cl, Se shares edges with 3 Li. That count leaves out Rb.", "No moments survive from a start with parallel spins.", "The band gap is indirect, from a point near k = (0.19, 0.14, 0.5) to a point near k = (0.34, 0.31, 0.28). The least direct gap lies at a point near k = (0.34, 0.31, 0.28). Here k is in the reciprocal axes of the conventional cell."], "on_the_method": {"known_error": "On compounds with a large volume per atom in our tests, it missed measured formation enthalpies by 0.06 eV per atom and volumes by 1.7% on average. Its competing phases and elements may have used any of our builds. Put on one zero, their energies agreed within 0.13 meV per atom in nine of ten, but about one magnetic run in fifty ended in another state."}}, "run_times": {"relaxation_and_ground_state": ["The learned potential PET-MAD, first guess at the structure, which DFT may not use (9 atoms): 12 s on 4 vCPUs (AMD EPYC).", "r²SCAN+rVV10 single point, 2 runs (9 atoms): 17 s (48 k-points, spin-polarised) and 17 s (180 k-points) on 4 vCPUs (Intel Xeon).", "r²SCAN+rVV10 relaxation (9 atoms, 48 k-points, 6 steps): 25 s on 4 vCPUs (Intel Xeon).", "r²SCAN+rVV10 single point with band energies, 3 runs (9 atoms, 4×4×4 k-mesh): from 16 s (bands at 25 k-points) to 37 s (bands at 56 k-points) on 4 vCPUs (Intel Xeon), summing to 69 s.", "Together these used 9.3 vCPU-minutes."]}}